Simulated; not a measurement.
{"formula": "Ba8Rh3Pt", "space_group": "R-3m", "property": "orbital make-up of the electronic states", "method": {"name": "r²SCAN+rVV10, with Löwdin's projections of the states", "program": "our DFT code", "known_error": "In our tests on 61 crystals, our DFT code and VASP agreed within 0.05 eV on a centre and 1 point on a share nine times in ten, but another choice of orbitals often changes a share by 10 to 60% of itself, and typically moves a centre by 0.1 eV, or by 0.3 for an early metal's d and 0.7 for a metal's p."}, "notes": ["Our DFT code projects the states on free atoms' orbitals, made orthogonal by Löwdin's method, and our own script averages over energy, so counts and shares are approximate.", "A shell's centre is the mean energy of the middle 80% of its filled states, over all its element's atoms, and its marks are the means around their 10% and 90% points. Its count includes its share of the bonds, so a formally empty shell has one too.", "Energies are from the Fermi level, and states are counted down to −12 eV, or −17 for Ba 5p. A shell may have gaps between its marks, so its centre is a mean and needn't be a level. Weight in a distant band can pull a mark far out, and the centre too.", "Densities of states are of both spins, and are converged to about 5%, except beside narrow peaks and in dips. Those at the Fermi level are averaged over about 0.1 eV, so beside a steep edge they take in its tail.", "The rest of the states lies in shells that aren't named, such as most elements' outer s, or in no orbital, as between the atoms. Most metals' empty p shells aren't projected on, so their neighbours' counts and shares take in part of that weight.", "The empty d shell of Ba is projected on for the shares, and not for the counts.", "The d shell of Ba is wide enough to take in part of the neighbours' states, so its weight at the Fermi level can be too high.", "These states are calculated without spin–orbit coupling, which would split Ba 5p and Pt 5d."], "structure": {"cell": {"a": 9.041, "c": 21.072}, "sites": [["Ba", "6c", 0, 0, 0.2427], ["Ba", "18h", 0.1635, 0.8365, 0.0913], ["Rh", "9d", 0.5, 0, 0.5], ["Pt", "3b", 0, 0, 0.5]], "relaxed_in": "r²SCAN+rVV10", "starting_structure": "a calculated one from the Alexandria database"}, "values": {"filled_shells": {"Ba 5p": {"electrons_per_atom": 6.0, "centre_eV": -13.72, "lower_mark_eV": -14.0, "upper_mark_eV": -13.5}, "Rh 4d": {"electrons_per_atom": 9.1, "centre_eV": -1.49, "lower_mark_eV": -1.9, "upper_mark_eV": -1.2}, "Pt 5d": {"electrons_per_atom": 9.5, "centre_eV": -2.82, "lower_mark_eV": -3.0, "upper_mark_eV": -2.6}}, "states_at_the_fermi_level_per_eV_per_atom": 0.7, "mean_states_per_eV_per_atom_in_ranges_from_the_fermi_level": {"−1.5 to 0 eV": 1.42, "−0.3 to 0 eV": 0.65, "0 to 0.3 eV": 0.58, "0 to 1.5 eV": 0.73}, "shares_at_the_fermi_level_percent": {"Ba 5d": 64, "Rh 4d": 6, "Pt 5d": 1, "the rest": 30}, "states_at_the_fermi_level_per_eV_per_atom_of_its_element": {"Ba 5d": 0.67, "Rh 4d": 0.16, "Pt 5d": 0.052}}, "ground_state": {"method": "r²SCAN+rVV10", "program": "our DFT code", "energy_above_hull_meV_per_atom": 24, "magnetic_order": "none"}, "notes_on_the_results": {"notes": ["Within 1.5 eV of the Fermi level the density of states, per eV and atom and averaged over about 0.1 eV, is highest (5.21) at −1.45 eV. It stays above half of that from −1.63 to −1.23 eV, which reaches beyond those 1.5 eV. Within 1.5 eV of the Fermi level it is lowest (0.37) at −0.65 eV."]}, "run_times": {"this_property": ["Our DFT code, r²SCAN+rVV10 single point with density of states, 2 runs (12 atoms, 5×5×5 k-mesh, 9×9×9 k-mesh for the density of states): 39 s each on 16 vCPUs (AMD EPYC).", "Of these, the runs added for the analysis of the shells (methods run: r²SCAN+rVV10) used 10 vCPU-minutes.", "Of these, the runs added for the analysis of the Fermi level (methods run: r²SCAN+rVV10) used 10 vCPU-minutes.", "A calculation may also rest on runs that weren't added for it."]}}